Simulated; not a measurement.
{"formula": "MnRuIrSi", "space_group": "F-43m", "property": "band gap", "method": {"name": "HSE06, without phonons or spin–orbit coupling", "program": "dft", "known_error": "In our tests HSE06 closed several narrow gaps, of up to 0.3 eV, and an optical one of 0.75 eV. A zero can also be false where the real crystal has a lower symmetry."}, "notes": ["The remaining notes are on the crystal's structure and ground state.", "r²SCAN can give a metal moments that are too large, or that the real one lacks, and can choose the wrong order."], "caution": "The crystal's structure or ground state is in some doubt; see the notes after the results.", "values": {"band_gap_eV": 0.0}, "structure": {"cell": {"a": 5.933}, "sites": [["Mn", "4a", 0, 0, 0], ["Ru", "4c", 0.25, 0.25, 0.25], ["Ir", "4d", 0.75, 0.75, 0.75], ["Si", "4b", 0.5, 0.5, 0.5]], "relaxed_in": "r²SCAN", "starting_structure": "a calculated one from the Alexandria database"}, "ground_state": {"method": "r²SCAN", "program": "dft", "energy_above_hull_meV_per_atom": 10, "band_gap_eV": 0.0, "band_gap_with_spin_orbit_eV": 0.0, "magnetic_order": "antiferromagnetic"}, "notes_on_the_results": {"notes": ["The remaining notes are on the crystal's structure and ground state.", "In its magnetic order, a distortion strains the crystal by up to 0.2% and shifts atoms by up to 0.03 Å, which is averaged out in the structure that is given."]}, "run_times": {"this_property": ["HSE06 single point with band energies (16 atoms, 100 k-points, bands at 6 k-points, spin-polarised): 1.8 min on 16 vCPUs (AMD EPYC).", "HSE06 single point (16 atoms, 100 k-points, spin-polarised): 53 s on 16 vCPUs (AMD EPYC).", "Together these used 42 vCPU-minutes."]}}